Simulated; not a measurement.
{"material": "amorphous SiO₂/largely crystalline HfO₂ with an oxide layer of 50% Ba and 50% Th", "family": "dipole layers between amorphous silica and largely crystalline hafnia", "design": {"dopant": "Ba", "codopant": "Th", "share": 50}, "added_cations_1e14_per_cm2": {"Ba": 3.63, "Th": 3.63}, "method": "Learned potentials made this structure. NEP89 quenched the two films, and PET-MAD relaxed them, and then, with every mass set to 25 u, melted the middle of the stack at 5000 K, held it at 3200 K for 4.5 ps, cooled it to 1400 K in 9 ps and then to 100 K, and relaxed it. r²SCAN at 500 eV (PAW, Γ point, dipole correction) then relaxed it for up to 12 steps, towards 0.12 eV/Å. Atoms tagged 0 stayed where the potentials put them, and those tagged 2 moved as one body. The undoped stacks' and crystalline oxides' values were calculated beforehand in the DFT code, with the same PAW files. A threshold shift is the vacuum step of a blank, which is the same stack with a layer of HfO₂, less this stack's.", "check_against_measurements": "This method missed its check: for six elements, differences between mean shifts were 0.32 V off, where 0.25 was allowed and predicting no change gives 0.44. That supports a large change's direction, and not its size. The other quantities are unchecked. No measured shift was compared for Ba. No measured shift was compared for Th.", "limits": "There is no silicon channel, gate metal or fixed charge, and the layer was put at the interface by hand. The potentials have no explicit long-range electrostatics. PET-MAD's energies favour large dipoles more than r²SCAN's do, so it probably exaggerates differences between layers. The slab's free faces can set its gap. The melt's height is fixed by an assumed volume for each oxide, which the added thickness mostly repeats.", "note": "This is one small glass. Its step scatters from glass to glass by 0.6 to 1.2 V, depending on the layer, so only the mean of many is a prediction. A state's shares are as the DFT code divides it among the atoms, and another division would give other shares.", "zero_of_the_shifts": "The blank only adds HfO₂ to HfO₂, which should shift nothing, yet its vacuum step lies 0.26 ± 0.05 V from that of the stack with no layer, for an unknown cause. So the zero of these shifts is unsure by about that much, and those from the blank were mostly more negative than the measured ones.", "threshold_shift_of_all_cells_V": {"mean": -1.018, "standard_error": 0.074, "cells": 128, "mean_from_the_stack_with_no_layer": -0.753}, "r2SCAN": {"vacuum_step_hafnia_less_silica_eV": -1.328, "slab_gap_eV": 3.848, "highest_filled_state_shares": {"O": 0.95, "Si": 0.02, "Hf": 0.02, "Ba": 0.01, "Th": 0.0}, "lowest_empty_state_shares": {"O": 0.46, "Si": 0.0, "Hf": 0.53, "Ba": 0.0, "Th": 0.0}, "threshold_shift_V": -0.374, "largest_force_left_eV_per_angstrom": 0.073, "dopants": {"Ba": {"effective_coordination_number": 6.06, "oxygen_bond_angstrom": 2.802, "share_of_its_oxygens_on_Si": 0.73, "share_of_its_oxygens_on_Hf": 0.31}, "Th": {"effective_coordination_number": 5.4, "oxygen_bond_angstrom": 2.315, "share_of_its_oxygens_on_Si": 0.38, "share_of_its_oxygens_on_Hf": 0.52}}, "Si_O_Si_bridges": 40, "oxygens_on_one_Si": 16, "O_O_bonds": 0}, "structure_from_the_learned_potentials": {"cell_angstrom": [10.5, 10.5, 30.0], "elements": "O O O O O Si Si Si Si O Si Si O O O O O O O O Si Si O O Si Si O O O O Si O O Si Si O O Si O O Si Si Si Si O Si O O O O O O Si Si O O O Si O O O O O Si O O O O O Si O O Hf O Hf Hf Hf Hf O O O O O O O O O O O Hf O O O O O O O O O O O O O O Hf Hf Hf O O O O O Hf Hf Hf O O O O O Hf Hf Hf Hf Hf Hf O Hf O Hf Hf O O O O O Hf Hf O O Hf O O O O O Ba Th Th Ba Ba O Th Th O O O O O Ba O O O O", "tags": "01101001111001001110010101100011110000111111101110000111000000000011100122111121112121122122212112121221121221212121121212212222112211112122211211111111111111111111", "positions_angstrom": [[1.5, 6.109, 8.739], [1.965, 1.578, 9.862], [1.539, 10.19, 21.032], [9.453, 1.032, 5.412], [9.425, 5.562, 14.708], [4.208, 8.184, 6.417], [9.647, 2.476, 6.207], [6.936, 2.261, 14.506], [0.874, 7.221, 13.016], [1.058, 10.302, 11.427], [7.013, 4.593, 9.659], [3.072, 6.487, 8.605], [7.533, 4.379, 8.108], [7.518, 1.262, 15.662], [8.498, 3.562, 5.793], [2.8, 2.696, 7.731], [0.222, 5.956, 12.279], [6.957, 6.264, 9.874], [2.52, 0.511, 15.466], [9.347, 2.106, 7.77], [7.524, 4.675, 6.522], [8.368, 6.259, 10.766], [7.769, 8.031, 7.85], [6.009, 3.499, 15.126], [6.704, 9.218, 7.88], [0.331, 7.187, 9.026], [8.129, 2.901, 13.666], [3.265, 4.152, 5.647], [8.193, 6.123, 6.137], [9.105, 8.671, 5.61], [2.529, 5.117, 14.369], [6.831, 9.31, 13.242], [9.65, 0.684, 9.828], [5.682, 10.413, 13.039], [9.963, 10.041, 5.923], [0.976, 9.902, 5.404], [5.645, 8.907, 6.695], [2.952, 1.328, 8.596], [5.399, 0.113, 11.409], [4.139, 5.091, 13.944], [5.514, 5.044, 14.87], [1.883, 9.035, 10.85], [0.52, 1.122, 10.647], [3.76, 9.987, 15.315], [9.654, 6.858, 10.04], [2.338, 2.895, 6.174], [5.946, 1.421, 13.533], [3.619, 6.424, 10.117], [5.74, 3.842, 10.174], [3.351, 7.867, 7.77], [0.69, 3.065, 6.042], [9.98, 10.101, 7.545], [4.397, 5.188, 6.285], [4.793, 10.14, 10.006], [5.864, 9.146, 9.301], [8.008, 8.28, 19.387], [5.934, 4.643, 6.082], [2.359, 10.478, 6.019], [3.961, 5.355, 7.853], [3.424, 9.337, 5.597], [2.252, 0.192, 7.651], [2.692, 1.472, 5.424], [4.458, 0.77, 8.859], [8.807, 7.499, 6.744], [10.143, 7.243, 7.607], [4.354, 6.725, 5.67], [1.08, 8.515, 9.551], [8.006, 7.006, 12.109], [8.393, 4.586, 10.724], [9.003, 0.622, 8.327], [7.481, 0.161, 7.897], [3.405, 9.398, 10.398], [4.006, 4.947, 24.167], [5.156, 3.196, 24.592], [9.089, 9.094, 20.724], [6.393, 6.845, 17.338], [9.67, 7.955, 17.856], [6.852, 10.26, 16.865], [10.406, 3.206, 24.596], [4.09, 9.804, 20.287], [1.481, 6.625, 20.941], [1.854, 1.256, 18.977], [2.714, 3.204, 24.543], [9.5, 5.693, 19.863], [5.477, 4.947, 22.778], [9.273, 0.52, 20.185], [8.822, 9.569, 17.005], [5.476, 8.449, 22.776], [10.403, 10.205, 24.591], [2.378, 8.352, 20.272], [7.961, 10.203, 24.542], [8.003, 8.453, 22.584], [5.478, 1.45, 22.773], [8.381, 6.511, 17.069], [2.712, 10.201, 24.539], [6.758, 0.893, 18.524], [2.55, 7.876, 18.399], [2.756, 1.456, 22.584], [0.424, 3.464, 18.29], [2.754, 8.454, 22.579], [1.105, 3.307, 20.884], [5.154, 10.2, 24.589], [5.151, 6.698, 24.591], [0.11, 8.507, 19.598], [5.732, 8.429, 20.236], [1.342, 10.206, 23.066], [3.133, 1.029, 20.502], [8.005, 4.952, 22.586], [10.402, 6.702, 24.592], [4.146, 2.626, 19.998], [7.96, 6.706, 24.542], [4.148, 7.175, 20.512], [6.595, 3.2, 23.066], [7.41, 1.518, 20.223], [1.345, 3.206, 23.068], [6.846, 10.097, 20.996], [0.507, 6.114, 17.754], [8.006, 1.455, 22.585], [5.633, 8.396, 18.305], [7.964, 3.203, 24.543], [0.959, 5.184, 19.566], [4.004, 8.449, 24.164], [9.255, 8.452, 24.17], [7.811, 4.941, 20.343], [6.591, 6.699, 23.067], [9.258, 4.952, 24.17], [2.71, 6.704, 24.535], [4.01, 1.449, 24.167], [2.858, 4.913, 18.972], [0.151, 2.066, 19.7], [6.593, 10.201, 23.066], [0.226, 8.454, 22.78], [6.654, 6.625, 21.029], [5.166, 5.666, 16.327], [0.521, 8.283, 16.387], [6.542, 5.977, 14.082], [9.258, 1.455, 24.171], [2.146, 7.202, 16.612], [0.228, 1.458, 22.78], [2.755, 4.949, 22.582], [1.34, 6.703, 23.063], [6.549, 3.307, 20.975], [6.435, 5.297, 18.871], [0.226, 4.954, 22.778], [10.315, 8.276, 13.623], [1.971, 7.965, 12.035], [0.067, 0.17, 15.148], [8.19, 7.566, 14.281], [10.007, 3.925, 13.042], [5.245, 7.261, 11.856], [3.35, 3.944, 10.95], [6.741, 8.303, 15.949], [9.73, 4.492, 16.592], [4.473, 4.862, 20.356], [1.896, 4.04, 13.385], [1.911, 6.646, 14.179], [4.983, 0.105, 16.201], [0.247, 2.32, 11.632], [8.73, 3.016, 19.727], [3.081, 2.617, 17.048], [2.324, 5.045, 15.98], [4.297, 9.87, 13.719], [3.386, 8.466, 15.741], [10.459, 3.041, 15.255]]}, "structure_after_r2SCAN": {"cell_angstrom": [10.5, 10.5, 30.0], "elements": "O O O O O Si Si Si Si O Si Si O O O O O O O O Si Si O O Si Si O O O O Si O O Si Si O O Si O O Si Si Si Si O Si O O O O O O Si Si O O O Si O O O O O Si O O O O O Si O O Hf O Hf Hf Hf Hf O O O O O O O O O O O Hf O O O O O O O O O O O O O O Hf Hf Hf O O O O O Hf Hf Hf O O O O O Hf Hf Hf Hf Hf Hf O Hf O Hf Hf O O O O O Hf Hf O O Hf O O O O O Ba Th Th Ba Ba O Th Th O O O O O Ba O O O O", "tags": "01101001111001001110010101100011110000111111101110000111000000000011100122111121112121122122212112121221121221212121121212212222112211112122211211111111111111111111", "positions_angstrom": [[1.5, 6.109, 8.739], [1.944, 1.578, 9.849], [1.808, 10.22, 20.938], [9.453, 1.032, 5.412], [9.61, 5.607, 14.673], [4.208, 8.184, 6.417], [9.647, 2.476, 6.207], [6.931, 2.324, 14.522], [0.924, 7.229, 12.972], [1.075, 10.299, 11.43], [7.007, 4.588, 9.652], [3.072, 6.487, 8.605], [7.533, 4.379, 8.108], [7.526, 1.3, 15.636], [8.498, 3.562, 5.793], [2.8, 2.696, 7.731], [0.274, 5.991, 12.194], [6.909, 6.255, 9.871], [2.633, 0.537, 15.348], [9.347, 2.106, 7.77], [7.524, 4.675, 6.522], [8.33, 6.272, 10.739], [7.769, 8.031, 7.85], [5.869, 3.459, 15.17], [6.704, 9.218, 7.88], [0.323, 7.185, 9.034], [8.074, 3.13, 13.761], [3.265, 4.152, 5.647], [8.193, 6.123, 6.137], [9.105, 8.671, 5.61], [2.567, 5.112, 14.291], [6.99, 9.386, 13.199], [9.649, 0.67, 9.827], [5.817, 10.458, 12.982], [9.963, 10.041, 5.923], [0.976, 9.902, 5.404], [5.645, 8.907, 6.695], [2.952, 1.328, 8.596], [5.484, 0.129, 11.364], [4.19, 5.156, 13.887], [5.507, 5.043, 14.893], [1.91, 9.041, 10.84], [0.516, 1.109, 10.647], [3.864, 10.004, 15.229], [9.604, 6.903, 10.018], [2.338, 2.895, 6.174], [6.042, 1.48, 13.459], [3.632, 6.436, 10.112], [5.76, 3.792, 10.158], [3.351, 7.867, 7.77], [0.69, 3.065, 6.042], [9.98, 10.101, 7.545], [4.397, 5.188, 6.285], [4.818, 10.145, 9.998], [5.862, 9.132, 9.287], [8.313, 8.368, 19.398], [5.934, 4.643, 6.082], [2.359, 10.478, 6.019], [3.961, 5.355, 7.853], [3.424, 9.337, 5.597], [2.252, 0.192, 7.651], [2.692, 1.472, 5.424], [4.458, 0.77, 8.859], [8.807, 7.499, 6.744], [10.143, 7.243, 7.607], [4.354, 6.725, 5.67], [1.09, 8.506, 9.559], [7.969, 6.961, 12.115], [8.396, 4.6, 10.688], [9.003, 0.622, 8.327], [7.481, 0.161, 7.897], [3.428, 9.422, 10.405], [4.31, 5.0, 24.073], [5.46, 3.249, 24.498], [9.468, 9.189, 20.654], [6.483, 6.874, 17.216], [9.823, 7.968, 17.776], [6.923, 10.233, 16.817], [10.71, 3.259, 24.502], [4.373, 9.847, 20.173], [1.773, 6.668, 20.84], [2.109, 1.307, 18.896], [3.018, 3.256, 24.449], [9.735, 5.753, 19.746], [5.78, 5.0, 22.684], [9.546, 0.602, 20.047], [8.87, 9.479, 16.821], [5.779, 8.502, 22.682], [10.706, 10.258, 24.497], [2.681, 8.383, 20.136], [8.264, 10.256, 24.448], [8.306, 8.506, 22.49], [5.781, 1.503, 22.679], [8.469, 6.572, 16.961], [3.015, 10.253, 24.445], [6.949, 0.924, 18.451], [2.82, 7.852, 18.283], [3.059, 1.508, 22.49], [0.697, 3.524, 18.165], [3.057, 8.507, 22.485], [1.329, 3.398, 20.778], [5.457, 10.252, 24.494], [5.455, 6.75, 24.497], [0.393, 8.556, 19.464], [6.063, 8.501, 20.174], [1.645, 10.258, 22.972], [3.402, 1.057, 20.398], [8.308, 5.004, 22.492], [10.706, 6.755, 24.498], [4.388, 2.68, 19.942], [8.263, 6.759, 24.448], [4.458, 7.234, 20.375], [6.898, 3.252, 22.972], [7.672, 1.574, 20.097], [1.648, 3.259, 22.974], [7.107, 10.188, 20.918], [0.656, 6.164, 17.646], [8.31, 1.508, 22.491], [5.984, 8.516, 18.23], [8.267, 3.256, 24.449], [1.211, 5.249, 19.453], [4.308, 8.501, 24.07], [9.558, 8.505, 24.076], [8.053, 4.994, 20.229], [6.894, 6.752, 22.973], [9.561, 5.005, 24.076], [3.014, 6.757, 24.441], [4.313, 1.502, 24.073], [3.098, 4.964, 18.856], [0.412, 2.155, 19.57], [6.896, 10.254, 22.972], [0.529, 8.507, 22.686], [6.941, 6.673, 20.937], [5.128, 5.693, 16.336], [0.715, 8.371, 16.376], [6.646, 5.924, 14.211], [9.562, 1.508, 24.077], [2.29, 7.203, 16.516], [0.531, 1.511, 22.686], [3.059, 5.002, 22.488], [1.643, 6.756, 22.969], [6.833, 3.356, 20.883], [6.629, 5.351, 18.786], [0.529, 5.006, 22.684], [10.383, 8.3, 13.58], [2.044, 7.98, 12.028], [0.196, 0.174, 14.998], [8.262, 7.585, 14.256], [10.016, 3.968, 13.009], [5.182, 7.298, 11.956], [3.371, 3.947, 10.918], [6.717, 8.294, 15.811], [9.858, 4.502, 16.537], [4.694, 4.917, 20.275], [1.944, 4.071, 13.268], [1.949, 6.643, 14.138], [5.048, 0.108, 16.18], [0.203, 2.285, 11.65], [8.958, 3.087, 19.522], [3.338, 2.63, 16.939], [2.387, 4.998, 15.891], [4.439, 9.894, 13.656], [3.497, 8.467, 15.603], [10.494, 3.044, 15.146]]}, "run_times": ["melt and quench of 2 cells with the learned potential PET-MAD, 64 runs (164 atoms): 2,105 to 6,146 s each on 4 vCPUs (AMD EPYC, Intel Xeon).", "r²SCAN relaxation, 128 runs (164 atoms): 163 to 2,644 s each on 16 vCPUs (AMD EPYC, Intel Xeon).", "HSE06 single point, 4 runs (164 atoms): 470 to 730 s each on 16 vCPUs (AMD EPYC, Intel Xeon)."]}